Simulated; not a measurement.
{"material": "amorphous Ga₀.₈Zn₀.₂O₁.₄ on InP", "family": "amorphous insulators on silicon, germanium and other cubic channels", "design": {"channel": "InP", "host": "Ga", "guest": "Zn", "share": 0.2, "nitrogen": 0}, "what": "one periodic stack of amorphous Ga₀.₈Zn₀.₂O₁.₄ and InP(001), with two interfaces", "formula": "Ga60In48Zn15O117P40", "method": "A stack is periodic, with two abrupt interfaces on InP(001), and has no native oxide, interlayer, hydrogen or fixed charge. Both of the channel's faces end in In. The insulator has just enough extra anions to take the electrons of the faces' cut bonds. The insulator was melted and quenched between the faces by the learned potential PET-MAD, with every mass set to 25 u, under restraints that keep the channel whole, its back bonds free of anions, the anions apart and the film unpolarised. Then r²SCAN relaxed it for up to about eight steps at one k-point, with the channel's inner planes held, and lined up the two sides by the potentials at their atoms. The insulator's edges are medians over 6 cells of the glass alone, which PET-MAD quenched and r²SCAN relaxed. They are from PBE0 with 1/ε∞ of exact exchange, in one snapshot of PET-MAD's zero-point and 300 K vibrations. The channel's edges are HSE06's at r²SCAN's lattice, with the valence edge raised as spin–orbit coupling raises r²SCAN's. The code is our DFT code, but for the channel's lattice and spin–orbit shift and the glass's ε∞, which are VASP's.", "check_against_measurements": {"summary": "This method failed its check, against internal photoemission from one group on 12 channels and photoemission from seven groups on silicon. Between channels, a change in the insulator's conduction edge over the channel's valence edge was 0.68 eV off (root mean square), where 0.5 was allowed and predicting no change gives 0.70. A change of insulator was 0.69 eV off for electrons, against 0.64, and 0.87 for holes, against 0.92. Without silica, both were about twice as far off as predicting no change. Against internal photoemission, the conduction edges of insulators other than silica lay 0.5 eV too low on silicon, on average, and 0.5 eV too high on germanium. Barriers for holes were 0.7 eV too high on average, and Al₂O₃'s and HfO₂'s on silicon 0.9 to 2.3 eV too high. Nine of the alloy channels weren't compared, SiGe among them. The channel's gap, which the barrier for electrons subtracts, is unchecked, as are the density, the permittivity and the bonds.", "properties": {}}, "caveats": ["The potential feels no long-range field, and it sets where the ions near the interface end up, and so the interface's dipole. Melting eight pairs again in r²SCAN moved their mean barriers by up to 0.7 eV, and the standard errors leave that out.", "A stack has a gap if r²SCAN gives it over 0.3 eV at its one k-point. The others are averaged in, and the mean is unsound if they are the majority.", "By our own rule, a cell is partly crystallised if its cations' strongest Bragg peak is over half a perfect crystal's. Glassy ones have 0.15 to 0.4 of it, and some lie between.", "The hybrid's gaps of these glasses can miss those of real films by about 2 eV either way. Silica's is 9.9 eV against a measured 8.9 (Afanas'ev and Stesmans, 2000)."], "this_stack": {"electron_barrier_ev": 0.372, "hole_barrier_ev": 2.94, "r2scan_gap_at_one_k_point_ev": 1.281}, "mean_of_all_stacks": {"electron_barrier_ev": 0.401, "hole_barrier_ev": 2.91, "percent_with_a_gap": 100.0}, "partly_crystallised": false, "strongest_bragg_peak_of_the_cations": 0.112, "mean_atom_of_the_channel_faces": {"bonds_to_insulator_anions": 2.562, "bonds_to_insulator_cations": 0.312, "bonds_along_the_face": 0.0, "share_with_under_four_bonds": 0.0}, "largest_force_left_ev_angstrom": 0.043, "quench_ps": 15.0, "structure_from_learned_potential": {"lattice_angstrom": [[11.81, 0.0, 0.0], [0.0, 11.81, 0.0], [0.0, 0.0, 34.158]], "sites_fractional": [["In", 0.9796, 0.0179, 0.4434], ["In", 0.2398, 0.2369, 0.4408], ["In", 0.0185, 0.5303, 0.4291], ["In", 0.2535, 0.7418, 0.4222], ["In", 0.4552, 0.9927, 0.4365], ["In", 0.7708, 0.2799, 0.4306], ["In", 0.5472, 0.5354, 0.433], ["In", 0.7615, 0.7761, 0.4248], ["P", 0.1334, 0.3779, 0.3927], ["P", 0.3685, 0.135, 0.3897], ["P", 0.1171, 0.8889, 0.3931], ["P", 0.3948, 0.6207, 0.3879], ["P", 0.6288, 0.3828, 0.3886], ["P", 0.8723, 0.1295, 0.3912], ["P", 0.6135, 0.8932, 0.3911], ["P", 0.8814, 0.639, 0.3856], ["In", 0.0061, 0.2545, 0.3483], ["In", 0.2473, 0.0023, 0.3471], ["In", 0.0084, 0.7619, 0.345], ["In", 0.2548, 0.4978, 0.3472], ["In", 0.5006, 0.2527, 0.3467], ["In", 0.7486, 0.0042, 0.3466], ["In", 0.5075, 0.7574, 0.3455], ["In", 0.7567, 0.5061, 0.3452], ["P", 0.125, 0.125, 0.3025], ["P", 0.375, 0.375, 0.3025], ["P", 0.125, 0.625, 0.3025], ["P", 0.375, 0.875, 0.3025], ["P", 0.625, 0.125, 0.3025], ["P", 0.875, 0.375, 0.3025], ["P", 0.625, 0.625, 0.3025], ["P", 0.875, 0.875, 0.3025], ["In", 0.0, 0.0, 0.2593], ["In", 0.25, 0.25, 0.2593], ["In", 0.0, 0.5, 0.2593], ["In", 0.25, 0.75, 0.2593], ["In", 0.5, 0.0, 0.2593], ["In", 0.75, 0.25, 0.2593], ["In", 0.5, 0.5, 0.2593], ["In", 0.75, 0.75, 0.2593], ["P", 0.125, 0.375, 0.2161], ["P", 0.375, 0.125, 0.2161], ["P", 0.125, 0.875, 0.2161], ["P", 0.375, 0.625, 0.2161], ["P", 0.625, 0.375, 0.2161], ["P", 0.875, 0.125, 0.2161], ["P", 0.625, 0.875, 0.2161], ["P", 0.875, 0.625, 0.2161], ["In", 0.0, 0.25, 0.1729], ["In", 0.25, 0.0, 0.1729], ["In", 0.0, 0.75, 0.1729], ["In", 0.25, 0.5, 0.1729], ["In", 0.5, 0.25, 0.1729], ["In", 0.75, 0.0, 0.1729], ["In", 0.5, 0.75, 0.1729], ["In", 0.75, 0.5, 0.1729], ["P", 0.125, 0.125, 0.1297], ["P", 0.375, 0.375, 0.1297], ["P", 0.125, 0.625, 0.1297], ["P", 0.375, 0.875, 0.1297], ["P", 0.625, 0.125, 0.1297], ["P", 0.875, 0.375, 0.1297], ["P", 0.625, 0.625, 0.1297], ["P", 0.875, 0.875, 0.1297], ["In", 0.003, 0.9952, 0.0843], ["In", 0.2583, 0.2419, 0.0872], ["In", 0.9986, 0.5013, 0.0874], ["In", 0.2472, 0.7544, 0.0871], ["In", 0.5078, 0.9929, 0.0837], ["In", 0.7569, 0.2433, 0.085], ["In", 0.5123, 0.4884, 0.0864], ["In", 0.7513, 0.7531, 0.0847], ["P", 0.14, 0.3819, 0.0493], ["P", 0.3785, 0.1196, 0.0405], ["P", 0.129, 0.8655, 0.0363], ["P", 0.3871, 0.6313, 0.0521], ["P", 0.6375, 0.3705, 0.0408], ["P", 0.8906, 0.128, 0.0433], ["P", 0.6345, 0.8722, 0.037], ["P", 0.8884, 0.6335, 0.0424], ["In", 0.0187, 0.2813, 0.0018], ["In", 0.2618, 0.9896, 0.9954], ["In", 0.0354, 0.7111, 0.9923], ["In", 0.2713, 0.5055, 0.0083], ["In", 0.5048, 0.2459, 0.9978], ["In", 0.7666, 0.0061, 0.9948], ["In", 0.4963, 0.7324, 0.9979], ["In", 0.7659, 0.5165, 0.9979], ["Ga", 0.8197, 0.273, 0.9537], ["O", 0.95, 0.1872, 0.9551], ["O", 0.0161, 0.4877, 0.8986], ["O", 0.9095, 0.3762, 0.661], ["O", 0.7152, 0.6258, 0.5978], ["Ga", 0.1127, 0.2029, 0.5999], ["Ga", 0.7672, 0.0475, 0.6805], ["O", 0.6518, 0.3853, 0.6689], ["O", 0.5409, 0.4193, 0.7669], ["O", 0.3935, 0.5288, 0.5474], ["Ga", 0.3965, 0.1972, 0.5955], ["O", 0.1905, 0.6106, 0.7373], ["O", 0.0918, 0.6976, 0.5666], ["O", 0.3771, 0.2136, 0.7845], ["O", 0.4109, 0.7702, 0.5857], ["Ga", 0.0559, 0.4264, 0.6535], ["O", 0.0701, 0.7892, 0.4978], ["O", 0.8753, 0.169, 0.8173], ["Ga", 0.7687, 0.4844, 0.5841], ["O", 0.084, 0.1692, 0.4594], ["O", 0.167, 0.0781, 0.9506], ["Ga", 0.189, 0.2383, 0.7849], ["O", 0.6176, 0.176, 0.7929], ["Ga", 0.0311, 0.6865, 0.8173], ["Zn", 0.3958, 0.1138, 0.9034], ["O", 0.5653, 0.8137, 0.756], ["O", 0.9081, 0.9523, 0.9621], ["O", 0.0384, 0.1874, 0.6498], ["Ga", 0.2877, 0.3675, 0.7111], ["Zn", 0.3119, 0.5696, 0.8412], ["O", 0.3596, 0.924, 0.8079], ["O", 0.365, 0.348, 0.5827], ["O", 0.6351, 0.9928, 0.6596], ["Ga", 0.6564, 0.282, 0.6237], ["Ga", 0.6797, 0.194, 0.7453], ["O", 0.2352, 0.3817, 0.7624], ["O", 0.9861, 0.486, 0.7449], ["O", 0.0888, 0.3618, 0.6033], ["O", 0.8073, 0.5914, 0.9427], ["Zn", 0.6357, 0.013, 0.6025], ["Ga", 0.2626, 0.7124, 0.7698], ["O", 0.6391, 0.9826, 0.9435], ["O", 0.9783, 0.5733, 0.4907], ["O", 0.9348, 0.8959, 0.555], ["Ga", 0.564, 0.7127, 0.5992], ["Ga", 0.7206, 0.1889, 0.8348], ["Zn", 0.2373, 0.8618, 0.4944], ["Ga", 0.8576, 0.4238, 0.7671], ["O", 0.298, 0.2089, 0.7065], ["Ga", 0.5434, 0.4026, 0.7109], ["O", 0.9, 0.7546, 0.6185], ["Ga", 0.4196, 0.1583, 0.7358], ["O", 0.6054, 0.5808, 0.979], ["Ga", 0.904, 0.8576, 0.9179], ["Ga", 0.3031, 0.4084, 0.5336], ["O", 0.8785, 0.4113, 0.4453], ["O", 0.3788, 0.9432, 0.6429], ["Ga", 0.0293, 0.9418, 0.7071], ["O", 0.5308, 0.7806, 0.6721], ["Zn", 0.3768, 0.686, 0.9172], ["Zn", 0.9271, 0.132, 0.7609], ["Ga", 0.1299, 0.1908, 0.696], ["O", 0.6594, 0.8438, 0.5955], ["O", 0.5662, 0.8366, 0.8471], ["Ga", 0.6234, 0.7301, 0.7111], ["O", 0.3775, 0.6081, 0.9637], ["O", 0.0568, 0.1749, 0.8907], ["O", 0.5457, 0.595, 0.7201], ["Ga", 0.4682, 0.4703, 0.5908], ["O", 0.4964, 0.5852, 0.6244], ["Ga", 0.1284, 0.637, 0.5059], ["Ga", 0.8818, 0.4529, 0.4964], ["O", 0.6248, 0.3199, 0.8431], ["O", 0.6634, 0.6602, 0.4562], ["O", 0.5498, 0.2478, 0.5309], ["O", 0.084, 0.3078, 0.8206], ["O", 0.3495, 0.863, 0.4542], ["Zn", 0.4228, 0.6172, 0.6756], ["O", 0.7781, 0.7424, 0.7041], ["O", 0.8788, 0.3844, 0.9837], ["Ga", 0.6281, 0.3791, 0.5208], ["O", 0.3099, 0.0993, 0.4786], ["Ga", 0.8978, 0.2392, 0.6276], ["Zn", 0.6798, 0.6794, 0.921], ["Ga", 0.6662, 0.6267, 0.5092], ["O", 0.7761, 0.5135, 0.7294], ["O", 0.5641, 0.4911, 0.4909], ["O", 0.3856, 0.1109, 0.5501], ["O", 0.8569, 0.4563, 0.8186], ["O", 0.7549, 0.4896, 0.5263], ["O", 0.2662, 0.4951, 0.8946], ["Ga", 0.2442, 0.088, 0.5295], ["Ga", 0.3989, 0.6825, 0.5406], ["Ga", 0.6429, 0.7975, 0.8031], ["O", 0.7684, 0.175, 0.6486], ["O", 0.1213, 0.5545, 0.8168], ["O", 0.1486, 0.0982, 0.8126], ["Ga", 0.8811, 0.8015, 0.6693], ["O", 0.1397, 0.5747, 0.9723], ["O", 0.6887, 0.0888, 0.8746], ["O", 0.5576, 0.6895, 0.5406], ["Ga", 0.9187, 0.8053, 0.5054], ["O", 0.5071, 0.4303, 0.9124], ["O", 0.1548, 0.3572, 0.6848], ["Ga", 0.9246, 0.6106, 0.9095], ["Ga", 0.5248, 0.5753, 0.7748], ["O", 0.7906, 0.3317, 0.598], ["O", 0.4199, 0.9613, 0.8945], ["O", 0.7301, 0.2691, 0.4907], ["O", 0.9627, 0.3429, 0.5237], ["O", 0.3376, 0.3169, 0.491], ["Ga", 0.4968, 0.311, 0.8062], ["O", 0.8678, 0.8776, 0.4606], ["O", 0.9563, 0.1515, 0.5834], ["O", 0.3985, 0.3885, 0.9855], ["Ga", 0.6458, 0.1354, 0.9248], ["Ga", 0.1439, 0.4799, 0.9292], ["Ga", 0.0941, 0.8555, 0.5664], ["Ga", 0.1272, 0.4932, 0.7654], ["Zn", 0.2295, 0.0131, 0.6449], ["O", 0.7959, 0.7283, 0.5268], ["O", 0.6629, 0.639, 0.7985], ["Zn", 0.7048, 0.9251, 0.8686], ["O", 0.4055, 0.4419, 0.6898], ["O", 0.1724, 0.8807, 0.6127], ["O", 0.1472, 0.029, 0.6924], ["O", 0.5021, 0.184, 0.9385], ["Ga", 0.0052, 0.642, 0.6062], ["O", 0.0579, 0.5805, 0.6516], ["O", 0.7124, 0.1715, 0.9736], ["O", 0.4054, 0.4116, 0.8363], ["O", 0.2869, 0.6926, 0.6588], ["Ga", 0.6603, 0.1423, 0.5132], ["Ga", 0.883, 0.0461, 0.5526], ["O", 0.0204, 0.7863, 0.6957], ["O", 0.4621, 0.0095, 0.7245], ["Ga", 0.4316, 0.1844, 0.5025], ["O", 0.2762, 0.7097, 0.5116], ["O", 0.8938, 0.9575, 0.6728], ["Ga", 0.7915, 0.3986, 0.6935], ["O", 0.1637, 0.6151, 0.4506], ["O", 0.386, 0.6309, 0.7928], ["O", 0.9213, 0.7161, 0.7807], ["Zn", 0.8868, 0.6369, 0.7342], ["Ga", 0.0065, 0.0581, 0.93], ["Ga", 0.025, 0.1691, 0.8393], ["Zn", 0.1856, 0.9447, 0.8054], ["O", 0.1648, 0.4838, 0.5303], ["O", 0.9226, 0.088, 0.502], ["O", 0.146, 0.2037, 0.543], ["O", 0.9806, 0.9614, 0.8886], ["O", 0.7591, 0.8929, 0.8126], ["Ga", 0.4985, 0.9346, 0.676], ["O", 0.309, 0.8203, 0.7364], ["O", 0.3392, 0.7259, 0.8674], ["O", 0.5494, 0.2376, 0.7178], ["Ga", 0.7844, 0.7609, 0.5804], ["O", 0.1735, 0.9552, 0.5338], ["Zn", 0.1499, 0.6826, 0.6877], ["O", 0.7246, 0.0614, 0.5539], ["Ga", 0.1742, 0.2172, 0.9226], ["O", 0.8021, 0.2987, 0.7392], ["O", 0.9307, 0.5246, 0.5801], ["O", 0.7757, 0.0787, 0.7325], ["O", 0.7311, 0.2978, 0.9109], ["O", 0.9134, 0.6563, 0.8556], ["O", 0.5435, 0.1768, 0.6134], ["Ga", 0.5056, 0.9093, 0.9375], ["O", 0.9882, 0.9733, 0.7575], ["O", 0.071, 0.2079, 0.7456], ["Zn", 0.8875, 0.8779, 0.783], ["Ga", 0.7791, 0.5874, 0.8339], ["Ga", 0.311, 0.8074, 0.6247], ["O", 0.9963, 0.7346, 0.933], ["O", 0.7693, 0.8067, 0.8998], ["O", 0.6091, 0.4126, 0.5784], ["Ga", 0.4147, 0.8563, 0.8528], ["Ga", 0.0231, 0.2069, 0.5075], ["O", 0.3941, 0.8853, 0.975], ["O", 0.1534, 0.7832, 0.8047], ["O", 0.3055, 0.2407, 0.8939], ["Ga", 0.3733, 0.3811, 0.8876], ["O", 0.1481, 0.3393, 0.9535], ["O", 0.2546, 0.1514, 0.6152], ["Ga", 0.4247, 0.8935, 0.7593], ["Zn", 0.0198, 0.4383, 0.8448], ["O", 0.5483, 0.0883, 0.4787], ["Ga", 0.6466, 0.4091, 0.8866], ["Ga", 0.0431, 0.4324, 0.5586], ["O", 0.6894, 0.5549, 0.8763], ["Ga", 0.4876, 0.4946, 0.9616], ["O", 0.5337, 0.7549, 0.9334]]}, "structure_after_r2scan": {"lattice_angstrom": [[11.81, 0.0, 0.0], [0.0, 11.81, 0.0], [0.0, 0.0, 34.158]], "sites_fractional": [["In", 0.9714, 0.0078, 0.4431], ["In", 0.229, 0.2279, 0.4406], ["In", 0.0099, 0.5238, 0.4303], ["In", 0.2494, 0.7361, 0.4268], ["In", 0.4628, 0.9835, 0.433], ["In", 0.7633, 0.2739, 0.4294], ["In", 0.5373, 0.5285, 0.4312], ["In", 0.7551, 0.7654, 0.424], ["P", 0.1284, 0.3738, 0.3937], ["P", 0.3663, 0.1312, 0.3905], ["P", 0.1163, 0.885, 0.3956], ["P", 0.3856, 0.6186, 0.3882], ["P", 0.623, 0.3784, 0.3876], ["P", 0.8693, 0.1249, 0.391], ["P", 0.6141, 0.8866, 0.3893], ["P", 0.8793, 0.634, 0.3854], ["In", 0.0032, 0.2517, 0.3481], ["In", 0.2451, 0.9991, 0.3477], ["In", 0.0076, 0.7605, 0.3458], ["In", 0.2497, 0.4939, 0.347], ["In", 0.496, 0.2479, 0.3459], ["In", 0.748, 0.0021, 0.3456], ["In", 0.5016, 0.7517, 0.345], ["In", 0.7533, 0.5023, 0.345], ["P", 0.125, 0.125, 0.3025], ["P", 0.375, 0.375, 0.3025], ["P", 0.125, 0.625, 0.3025], ["P", 0.375, 0.875, 0.3025], ["P", 0.625, 0.125, 0.3025], ["P", 0.875, 0.375, 0.3025], ["P", 0.625, 0.625, 0.3025], ["P", 0.875, 0.875, 0.3025], ["In", 0.0, 0.0, 0.2593], ["In", 0.25, 0.25, 0.2593], ["In", 0.0, 0.5, 0.2593], ["In", 0.25, 0.75, 0.2593], ["In", 0.5, 0.0, 0.2593], ["In", 0.75, 0.25, 0.2593], ["In", 0.5, 0.5, 0.2593], ["In", 0.75, 0.75, 0.2593], ["P", 0.125, 0.375, 0.2161], ["P", 0.375, 0.125, 0.2161], ["P", 0.125, 0.875, 0.2161], ["P", 0.375, 0.625, 0.2161], ["P", 0.625, 0.375, 0.2161], ["P", 0.875, 0.125, 0.2161], ["P", 0.625, 0.875, 0.2161], ["P", 0.875, 0.625, 0.2161], ["In", 0.0, 0.25, 0.1729], ["In", 0.25, 0.0, 0.1729], ["In", 0.0, 0.75, 0.1729], ["In", 0.25, 0.5, 0.1729], ["In", 0.5, 0.25, 0.1729], ["In", 0.75, 0.0, 0.1729], ["In", 0.5, 0.75, 0.1729], ["In", 0.75, 0.5, 0.1729], ["P", 0.125, 0.125, 0.1297], ["P", 0.375, 0.375, 0.1297], ["P", 0.125, 0.625, 0.1297], ["P", 0.375, 0.875, 0.1297], ["P", 0.625, 0.125, 0.1297], ["P", 0.875, 0.375, 0.1297], ["P", 0.625, 0.625, 0.1297], ["P", 0.875, 0.875, 0.1297], ["In", 0.0007, 0.9962, 0.0844], ["In", 0.2561, 0.2434, 0.0868], ["In", 0.9974, 0.5018, 0.087], ["In", 0.2446, 0.7559, 0.0868], ["In", 0.5055, 0.9927, 0.0837], ["In", 0.7545, 0.2451, 0.085], ["In", 0.509, 0.4901, 0.0863], ["In", 0.7493, 0.7537, 0.0847], ["P", 0.1314, 0.3765, 0.0478], ["P", 0.3717, 0.1156, 0.0404], ["P", 0.1198, 0.862, 0.036], ["P", 0.3778, 0.6268, 0.0515], ["P", 0.6298, 0.368, 0.0407], ["P", 0.8837, 0.1248, 0.0428], ["P", 0.6267, 0.8675, 0.0367], ["P", 0.881, 0.6302, 0.0417], ["In", 0.0041, 0.277, 0.001], ["In", 0.2515, 0.9868, 0.9957], ["In", 0.0224, 0.7095, 0.9909], ["In", 0.2598, 0.502, 0.0072], ["In", 0.4969, 0.2409, 0.9978], ["In", 0.7555, 0.003, 0.9954], ["In", 0.4849, 0.7276, 0.9977], ["In", 0.7538, 0.5131, 0.9981], ["Ga", 0.802, 0.268, 0.9534], ["O", 0.9304, 0.1802, 0.9546], ["O", 0.9983, 0.484, 0.8976], ["O", 0.8846, 0.3664, 0.6605], ["O", 0.6917, 0.6165, 0.6001], ["Ga", 0.0866, 0.195, 0.5989], ["Ga", 0.7423, 0.0403, 0.6779], ["O", 0.6246, 0.3782, 0.6675], ["O", 0.5233, 0.4117, 0.7652], ["O", 0.3739, 0.5225, 0.5469], ["Ga", 0.3707, 0.1917, 0.5959], ["O", 0.1691, 0.599, 0.7361], ["O", 0.0834, 0.6807, 0.568], ["O", 0.3711, 0.2063, 0.7846], ["O", 0.3921, 0.7583, 0.5868], ["Ga", 0.0309, 0.4158, 0.653], ["O", 0.0508, 0.7835, 0.504], ["O", 0.8494, 0.1468, 0.8169], ["Ga", 0.746, 0.478, 0.5832], ["O", 0.0713, 0.1621, 0.4596], ["O", 0.151, 0.074, 0.9507], ["Ga", 0.1331, 0.2289, 0.7822], ["O", 0.6017, 0.1627, 0.7911], ["Ga", 0.0068, 0.6771, 0.8155], ["Zn", 0.3808, 0.108, 0.9023], ["O", 0.542, 0.8047, 0.7529], ["O", 0.8942, 0.9456, 0.9613], ["O", 0.0111, 0.1783, 0.6486], ["Ga", 0.2592, 0.3507, 0.7125], ["Zn", 0.3053, 0.5636, 0.8415], ["O", 0.3345, 0.9157, 0.8061], ["O", 0.3417, 0.3427, 0.5832], ["O", 0.6087, 0.9878, 0.658], ["Ga", 0.6306, 0.2772, 0.6212], ["Ga", 0.6568, 0.1874, 0.7432], ["O", 0.1997, 0.3648, 0.7632], ["O", 0.9619, 0.4775, 0.7422], ["O", 0.064, 0.3539, 0.6028], ["O", 0.7932, 0.589, 0.9427], ["Zn", 0.6166, 0.0068, 0.6007], ["Ga", 0.2397, 0.7017, 0.7687], ["O", 0.6235, 0.9758, 0.9438], ["O", 0.9616, 0.5703, 0.4914], ["O", 0.9182, 0.8909, 0.5539], ["Ga", 0.5402, 0.7084, 0.6057], ["Ga", 0.697, 0.1748, 0.8335], ["Zn", 0.2652, 0.8718, 0.4971], ["Ga", 0.8308, 0.4216, 0.7646], ["O", 0.2678, 0.193, 0.7099], ["Ga", 0.518, 0.3889, 0.7096], ["O", 0.8786, 0.7456, 0.6159], ["Ga", 0.3985, 0.1477, 0.7362], ["O", 0.5918, 0.5755, 0.9785], ["Ga", 0.8853, 0.8539, 0.9165], ["Ga", 0.2844, 0.4012, 0.533], ["O", 0.8676, 0.4067, 0.4453], ["O", 0.3497, 0.9305, 0.6428], ["Ga", 0.002, 0.9295, 0.705], ["O", 0.5134, 0.7724, 0.6665], ["Zn", 0.3635, 0.6802, 0.9164], ["Zn", 0.8952, 0.1142, 0.7601], ["Ga", 0.1022, 0.1774, 0.6937], ["O", 0.639, 0.8368, 0.5964], ["O", 0.5432, 0.8321, 0.8441], ["Ga", 0.5984, 0.7199, 0.7076], ["O", 0.3633, 0.6004, 0.9623], ["O", 0.0414, 0.1674, 0.8903], ["O", 0.5175, 0.5888, 0.7182], ["Ga", 0.4468, 0.4635, 0.5902], ["O", 0.4726, 0.5724, 0.6262], ["Ga", 0.1139, 0.6334, 0.5074], ["Ga", 0.8633, 0.4511, 0.4959], ["O", 0.6042, 0.3079, 0.8423], ["O", 0.6542, 0.6509, 0.455], ["O", 0.534, 0.2398, 0.5304], ["O", 0.0393, 0.2936, 0.8201], ["O", 0.3622, 0.8541, 0.4547], ["Zn", 0.3899, 0.5969, 0.6754], ["O", 0.7523, 0.7352, 0.7011], ["O", 0.8639, 0.3789, 0.983], ["Ga", 0.6086, 0.3723, 0.5188], ["O", 0.2918, 0.0893, 0.4792], ["Ga", 0.8719, 0.2317, 0.6261], ["Zn", 0.6634, 0.672, 0.9208], ["Ga", 0.6457, 0.6203, 0.5079], ["O", 0.7534, 0.5127, 0.7265], ["O", 0.5441, 0.4855, 0.4898], ["O", 0.3623, 0.1069, 0.5509], ["O", 0.8303, 0.4501, 0.8164], ["O", 0.7346, 0.4832, 0.5258], ["O", 0.2496, 0.4885, 0.8932], ["Ga", 0.2217, 0.0864, 0.5285], ["Ga", 0.3871, 0.6756, 0.5401], ["Ga", 0.6189, 0.7896, 0.8003], ["O", 0.7422, 0.1668, 0.6462], ["O", 0.0914, 0.5437, 0.815], ["O", 0.1156, 0.0876, 0.8099], ["Ga", 0.854, 0.7931, 0.6659], ["O", 0.1246, 0.5709, 0.9712], ["O", 0.6647, 0.0788, 0.8741], ["O", 0.5427, 0.6832, 0.5409], ["Ga", 0.8979, 0.7976, 0.5059], ["O", 0.4908, 0.4216, 0.9118], ["O", 0.1302, 0.3438, 0.6839], ["Ga", 0.9078, 0.6076, 0.9084], ["Ga", 0.5034, 0.5668, 0.7728], ["O", 0.7674, 0.3253, 0.597], ["O", 0.4007, 0.9541, 0.8939], ["O", 0.7123, 0.2642, 0.4891], ["O", 0.9424, 0.3382, 0.5228], ["O", 0.3211, 0.3058, 0.4922], ["Ga", 0.4792, 0.3043, 0.8052], ["O", 0.8571, 0.8688, 0.4602], ["O", 0.9319, 0.1447, 0.5827], ["O", 0.3904, 0.3836, 0.987], ["Ga", 0.6281, 0.1271, 0.9248], ["Ga", 0.1268, 0.4761, 0.928], ["Ga", 0.0791, 0.8403, 0.5603], ["Ga", 0.1005, 0.4856, 0.7642], ["Zn", 0.2005, 0.0006, 0.6415], ["O", 0.7752, 0.72, 0.5268], ["O", 0.6376, 0.6308, 0.7978], ["Zn", 0.6833, 0.9158, 0.8667], ["O", 0.3762, 0.4282, 0.6921], ["O", 0.1472, 0.8671, 0.6102], ["O", 0.1196, 0.0162, 0.69], ["O", 0.4845, 0.1757, 0.9384], ["Ga", 0.9852, 0.6331, 0.6051], ["O", 0.031, 0.57, 0.6515], ["O", 0.6941, 0.1668, 0.9739], ["O", 0.3922, 0.4091, 0.8358], ["O", 0.2615, 0.6821, 0.6585], ["Ga", 0.6458, 0.137, 0.5121], ["Ga", 0.8644, 0.0385, 0.5511], ["O", 0.9899, 0.7723, 0.6949], ["O", 0.4381, 0.9991, 0.7228], ["Ga", 0.4151, 0.1718, 0.5029], ["O", 0.2652, 0.7108, 0.511], ["O", 0.868, 0.9482, 0.671], ["Ga", 0.7645, 0.3952, 0.6913], ["O", 0.1515, 0.6115, 0.4532], ["O", 0.3645, 0.6222, 0.7911], ["O", 0.8962, 0.7032, 0.779], ["Zn", 0.8693, 0.6324, 0.7299], ["Ga", 0.9907, 0.053, 0.93], ["Ga", 0.994, 0.1505, 0.8408], ["Zn", 0.1618, 0.9355, 0.8024], ["O", 0.1468, 0.4759, 0.5299], ["O", 0.9029, 0.0828, 0.5008], ["O", 0.1206, 0.196, 0.5428], ["O", 0.9587, 0.9612, 0.887], ["O", 0.737, 0.8812, 0.811], ["Ga", 0.4736, 0.9268, 0.6735], ["O", 0.2851, 0.8098, 0.7352], ["O", 0.3216, 0.7193, 0.8668], ["O", 0.5256, 0.2266, 0.7157], ["Ga", 0.7574, 0.7488, 0.5797], ["O", 0.1731, 0.944, 0.5338], ["Zn", 0.1231, 0.6714, 0.6865], ["O", 0.7059, 0.0551, 0.5535], ["Ga", 0.1585, 0.2116, 0.9217], ["O", 0.7714, 0.2975, 0.7374], ["O", 0.9084, 0.5172, 0.5792], ["O", 0.752, 0.0719, 0.7299], ["O", 0.7128, 0.2902, 0.9104], ["O", 0.8916, 0.6499, 0.8543], ["O", 0.5173, 0.1718, 0.6136], ["Ga", 0.4901, 0.9034, 0.9366], ["O", 0.9644, 0.9593, 0.7557], ["O", 0.0306, 0.1953, 0.7416], ["Zn", 0.8634, 0.864, 0.7807], ["Ga", 0.7567, 0.5816, 0.8327], ["Ga", 0.2841, 0.7949, 0.6231], ["O", 0.9806, 0.7323, 0.9312], ["O", 0.7508, 0.8013, 0.8987], ["O", 0.5869, 0.4056, 0.5776], ["Ga", 0.3925, 0.852, 0.8516], ["Ga", 0.0013, 0.2035, 0.5054], ["O", 0.3829, 0.8812, 0.9756], ["O", 0.1295, 0.7735, 0.803], ["O", 0.2894, 0.2347, 0.8928], ["Ga", 0.3566, 0.3748, 0.8867], ["O", 0.1312, 0.3348, 0.9519], ["O", 0.2285, 0.146, 0.6161], ["Ga", 0.4008, 0.884, 0.7576], ["Zn", 0.9916, 0.4307, 0.8441], ["O", 0.5328, 0.0761, 0.4802], ["Ga", 0.6284, 0.3996, 0.8851], ["Ga", 0.0232, 0.4268, 0.5577], ["O", 0.6718, 0.5463, 0.8759], ["Ga", 0.4748, 0.4885, 0.9608], ["O", 0.5182, 0.749, 0.9323]]}, "definitions": "The barrier for holes is the channel's valence edge less the insulator's, and that for electrons is the insulator's conduction edge less the channel's. By our own rule, the glass's valence edge passes over one filled level for every 20 anions, which in oxides usually puts it 0.2 to 0.7 eV under the highest, and with nitrogen can put it further. Its conduction edge passes over up to as many empty levels that are spread over fewer than ten atoms.", "run_times": ["r²SCAN and HSE06 on the channel's crystal in our DFT code (8 atoms): 28 s on 16 vCPUs (AMD EPYC).", "melt, quench and vibrations of the glass with PET-MAD, 6 runs (132 atoms): 1,485 to 2,927 s each on 4 vCPUs (AMD EPYC, Intel Xeon).", "r²SCAN relaxation of the glass in our DFT code, 6 runs (132 atoms): 307 to 552 s each on 16 vCPUs (Intel Xeon).", "levels of the glass in our DFT code, once with HSE06 and twice with dielectric-dependent PBE0, 6 runs (132 atoms): 483 to 1,425 s each on 16 vCPUs (AMD EPYC, Intel Xeon).", "melt and quench of the insulator on the channel with PET-MAD, 10 runs (280 atoms): 836 to 1,885 s each on 16 vCPUs (AMD EPYC, Intel Xeon).", "r²SCAN relaxation of the stack in our DFT code, 10 runs (280 atoms): 402 to 756 s each on 16 vCPUs (Intel Xeon)."]}